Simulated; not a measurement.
{"material": "Rh on GaSb(001)", "family": "semiconductors under one contact", "design": {"semiconductor": "GaSb", "face": "(001)", "contact": "Rh"}, "name": "Rh on GaSb(001)", "semiconductor": "GaSb", "semiconductor_face": "(001)", "contact": "Rh", "contact_structure": "fcc", "contact_space_group": "Fm-3m", "spin": "none, so any magnetic order is left out", "terminating_element": null, "segregated_element": null, "method": "Periodic cells of alternating semiconductor and contact, each with two interfaces and its own orientation of the contact, which takes the strain. The learned potential PET-MAD chose each cell's endings and arrangement. Our DFT code then relaxed all but the semiconductor's middle in r²SCAN (PAW, 480 eV). A barrier joins r²SCAN's Fermi level to the bulk's HSE06 band edges through the electrostatic potential in that middle, with spin–orbit coupling in the valence edge. It and the interface energy are means of the cell's two interfaces. The interface energy is against the bulk semiconductor and the strained contact, whose strain energy is the learned potential's, at the chemical potentials given, which are in the middle of any range that is left free, and against the pure element for any added atoms. That with no reservoir has each cell at the potentials that favour it least, of those that the two crystals allow. A relaxation has settled once its forces are under 0.12 eV/Å and the next step promises under 0.03 eV, or once they are under 0.35 eV/Å and two steps have gained under 0.03 eV.", "check_against_measurements": {"summary": "The calculated electron barriers were compared with 84 published values, for cleanly laid metals and a few silicides on 16 semiconductors, and their difference between two semiconductors under one contact was 0.42 eV off (root mean square), or 0.38 eV without two partly finished cases. Diamond, SiC, GaN and ZnO were then set aside, as their barriers had been 0.6 to 1.2 eV off in separate checks of changing the contact, and on the other eleven it was 0.30 eV off, against 0.58 eV for predicting none, with barriers that were 0.16 eV too low on average, and nearly 0.4 eV on ZnS, ZnTe and CdTe. The difference between two contacts on one III–V crystal was worse than predicting none, and so was that between two nitrides or other such compounds on Si or Ge. On Ge, counting a later comparison, six of the seven contacts that were calculated under 0.35 eV measure 0.49 to 0.60. The ordered alloys, InAs, GaSb, AlSb, AlP, BP, BAs, BeTe, CdSe, the polar faces of CdS, compound contacts on any of these but Si and Ge, hole barriers, interface energies and the effect of changing the face are unchecked.", "properties": {"electron barrier": {"bar": "missed, with an error in a change of 0.42 eV, against a bar of 0.40 and 1.50 for predicting no change, once two partly finished cases are counted", "least_change_taken_as_resolved": "0.45 eV"}}, "failed": {"a barrier's change between two contacts on one III–V crystal": "an error in a change of 0.22 eV, against a bar of 0.40 and 0.17 for predicting no change", "a barrier's change between two nitrides or other such compounds on Si or Ge": "an error in a change of 0.36 eV, against a bar of 0.40 and 0.26 for predicting no change"}}, "notes": ["every interface is clean and at 0 K; the search lets the outer 3 to 4 Å of each crystal mix, which for a reactive metal can take up most or all of the contact, as that may be only 11 Å thick", "the search is short and can miss the lowest arrangement, and the barriers have no image lowering or band bending", "the k-mesh is shifted to leave out the zone's centre, so states at a band's very edge aren't sampled; a negative barrier means that the Fermi level lies in the band, and its size is rough", "VASP supplied the band edges' small steps from the k-mesh to the true extrema, and the spin–orbit shift"], "caution": "Some of these results are doubtful; see the notes after them.", "electron_barrier_eV": 0.43, "hole_barrier_eV": 0.11, "hse06_band_gap_eV": 0.54, "interface_energy_J_per_m2": -0.39, "interface_energy_with_no_reservoir_J_per_m2": -0.34, "values_are": "means over the cells", "cells_without_a_result": 0, "barrier_standard_error_eV": 0.1, "barrier_standard_error_is": "from the 0.14 eV by which such a contact's cells usually scatter", "chemical_potentials_against_the_elements_eV": {"Ga": -0.23, "Sb": -0.23, "Rh": 0.0}, "cells": [{"contact_face": "(100)", "contact_strains_percent": [2.1, 2.1], "area_angstrom2": 37.6, "formula": "Ga18Rh35Sb16", "electron_barrier_eV": 0.4, "hole_barrier_eV": 0.14, "interface_energy_J_per_m2": -0.55, "depth_of_the_deepest_atom_whose_bonding_differs_from_the_bulks_angstrom": 4.7, "k_mesh": [4, 4, 1], "largest_force_eV_per_angstrom": 0.103, "relaxation_settled": true, "thickest_mixed_layer_angstrom": 3.5, "contact_atoms": 35, "contact_atoms_over_3.6_angstrom_from_the_semiconductors": 13, "structure_from_the_learned_potential": {"lattice_angstrom": [[4.336, 4.336, 0.0], [-4.336, 4.336, 0.0], [-1.129, -1.231, 36.437]], "species": ["Rh", "Rh", "Rh", "Rh", "Rh", "Ga", "Ga", "Rh", "Rh", "Sb", "Rh", "Rh", "Rh", "Sb", "Ga", "Ga", "Sb", "Sb", "Ga", "Ga", "Sb", "Sb", "Ga", "Ga", "Sb", "Sb", "Ga", "Ga", "Sb", "Sb", "Ga", "Ga", "Sb", "Sb", "Ga", "Ga", "Sb", "Sb", "Ga", "Rh", "Sb", "Ga", "Rh", "Sb", "Rh", "Rh", "Rh", "Ga", "Ga", "Rh", "Rh", "Rh", "Rh", "Rh", "Rh", "Rh", "Rh", "Rh", "Rh", "Rh", "Rh", "Rh", "Rh", "Rh", "Rh", "Rh", "Rh", "Rh", "Rh"], "cartesian_positions_angstrom": [[-0.848, 5.899, -13.766], [1.794, 5.016, -13.688], [0.035, 8.493, -13.701], [-1.712, 3.314, -13.694], [0.913, 2.508, -13.651], [-0.768, 1.569, -11.988], [-0.0, 4.28, -11.878], [0.922, 6.747, -11.858], [-2.635, 4.981, -11.794], [2.738, 2.989, -11.46], [2.14, 5.065, -10.05], [0.259, 2.474, -9.874], [-0.651, 5.459, -9.797], [-2.271, 3.421, -9.672], [4.013, 4.444, -8.64], [0.808, 4.291, -8.173], [0.056, 2.118, -6.87], [-0.074, 6.57, -6.987], [-2.168, 2.168, -5.366], [2.168, 2.168, -5.366], [-2.168, 4.336, -3.833], [2.168, 4.336, -3.833], [0.0, 0.0, -2.3], [0.0, 4.336, -2.3], [0.0, 2.168, -0.766], [0.0, 6.504, -0.766], [-2.168, 2.168, 0.766], [2.168, 2.168, 0.766], [-2.168, 4.336, 2.3], [2.168, 4.336, 2.3], [0.0, 0.0, 3.833], [0.0, 4.336, 3.833], [0.0, 2.168, 5.366], [0.0, 6.504, 5.366], [-2.171, 2.223, 6.927], [2.168, 2.185, 6.88], [2.35, 4.336, 8.394], [-2.35, 4.406, 8.508], [0.055, 4.128, 9.744], [-0.039, 8.442, 10.115], [1.236, 6.221, 11.184], [-0.143, 1.94, 11.219], [-1.833, 4.21, 11.407], [2.663, 2.773, 11.561], [2.742, 5.012, 13.037], [-0.216, 5.646, 13.274], [1.234, 1.802, 13.345], [-0.955, 3.145, 13.525], [-3.712, 3.758, 13.536], [1.554, 6.377, 15.201], [-1.158, 7.282, 15.236], [0.687, 3.828, 15.27], [-1.958, 4.682, 15.319], [-0.258, 1.193, 15.409], [-1.092, 2.961, 17.129], [2.372, 4.643, 17.16], [1.491, 2.094, 17.155], [-3.703, 3.758, 17.11], [-0.212, 5.55, 17.114], [1.503, 6.43, 18.995], [0.647, 3.816, 19.027], [-0.238, 1.19, 19.004], [-1.095, 7.253, 19.016], [-1.961, 4.667, 18.984], [-0.238, 5.517, 20.87], [-1.101, 2.915, 20.871], [2.387, 4.687, 20.887], [1.503, 2.104, 20.869], [-3.703, 3.823, 20.868]]}, "structure_relaxed_in_r2scan": {"lattice_angstrom": [[4.336, 4.336, 0.0], [-4.336, 4.336, 0.0], [-1.238, -1.435, 36.292]], "species": ["Rh", "Rh", "Rh", "Rh", "Rh", "Ga", "Ga", "Rh", "Rh", "Sb", "Rh", "Rh", "Rh", "Sb", "Ga", "Ga", "Sb", "Sb", "Ga", "Ga", "Sb", "Sb", "Ga", "Ga", "Sb", "Sb", "Ga", "Ga", "Sb", "Sb", "Ga", "Ga", "Sb", "Sb", "Ga", "Ga", "Sb", "Sb", "Ga", "Rh", "Sb", "Ga", "Rh", "Sb", "Rh", "Rh", "Rh", "Ga", "Ga", "Rh", "Rh", "Rh", "Rh", "Rh", "Rh", "Rh", "Rh", "Rh", "Rh", "Rh", "Rh", "Rh", "Rh", "Rh", "Rh", "Rh", "Rh", "Rh", "Rh"], "cartesian_positions_angstrom": [[-0.726, 6.113, -13.685], [1.922, 5.205, -13.578], [0.147, 8.7, -13.572], [-1.579, 3.506, -13.571], [1.02, 2.678, -13.577], [-0.605, 1.814, -11.813], [0.098, 4.582, -11.841], [1.052, 6.976, -11.752], [-2.485, 5.202, -11.728], [2.862, 3.257, -11.487], [2.2, 5.314, -9.99], [0.62, 1.568, -9.492], [-0.674, 5.55, -9.654], [-2.365, 3.619, -9.492], [3.564, 4.277, -8.244], [0.779, 3.926, -8.57], [0.049, 2.106, -6.814], [-0.106, 6.384, -7.028], [-2.168, 2.168, -5.366], [2.168, 2.168, -5.366], [-2.168, 4.336, -3.833], [2.168, 4.336, -3.833], [0.0, 0.0, -2.3], [0.0, 4.336, -2.3], [0.0, 2.168, -0.766], [0.0, 6.504, -0.766], [-2.168, 2.168, 0.766], [2.168, 2.168, 0.766], [-2.168, 4.336, 2.3], [2.168, 4.336, 2.3], [0.0, 0.0, 3.833], [0.0, 4.336, 3.833], [0.0, 2.168, 5.366], [0.0, 6.504, 5.366], [-2.175, 2.23, 6.932], [2.173, 2.184, 6.86], [2.353, 4.321, 8.4], [-2.338, 4.425, 8.483], [0.032, 4.137, 9.706], [-0.02, 8.469, 10.095], [1.23, 6.244, 11.185], [-0.194, 1.952, 11.187], [-1.809, 4.236, 11.401], [2.708, 2.771, 11.551], [2.662, 4.965, 13.06], [-0.199, 5.624, 13.291], [1.224, 1.784, 13.266], [-0.983, 3.096, 13.54], [-3.731, 3.753, 13.566], [1.552, 6.374, 15.211], [-1.147, 7.285, 15.219], [0.686, 3.815, 15.23], [-1.953, 4.668, 15.28], [-0.232, 1.202, 15.364], [-1.08, 2.955, 17.099], [2.387, 4.639, 17.124], [1.496, 2.09, 17.13], [-3.694, 3.757, 17.088], [-0.218, 5.536, 17.099], [1.521, 6.42, 18.964], [0.651, 3.816, 18.989], [-0.23, 1.194, 18.968], [-1.087, 7.26, 18.976], [-1.961, 4.664, 18.956], [-0.213, 5.532, 20.848], [-1.097, 2.908, 20.831], [2.385, 4.667, 20.827], [1.507, 2.102, 20.816], [-3.689, 3.806, 20.835]]}}, {"contact_face": "(100)", "contact_strains_percent": [0.1, 0.1], "area_angstrom2": 94.0, "formula": "Ga41Rh86Sb41", "electron_barrier_eV": 0.46, "hole_barrier_eV": 0.08, "interface_energy_J_per_m2": -0.23, "rough_electron_barriers_at_the_semiconductors_upper_and_lower_faces_from_the_field_in_its_middle_eV": [0.39, 0.53], "depth_of_the_deepest_atom_whose_bonding_differs_from_the_bulks_angstrom": 4.5, "k_mesh": [4, 4, 1], "largest_force_eV_per_angstrom": 0.081, "relaxation_settled": true, "thickest_mixed_layer_angstrom": 4.1, "contact_atoms": 86, "contact_atoms_over_3.6_angstrom_from_the_semiconductors": 38, "structure_from_the_learned_potential": {"lattice_angstrom": [[4.336, 8.672, 0.0], [-8.672, 4.336, 0.0], [-6.076, -1.789, 35.968]], "species": ["Rh", "Rh", "Rh", "Rh", "Rh", "Rh", "Rh", "Rh", "Rh", "Rh", "Rh", "Rh", "Rh", "Ga", "Ga", "Ga", "Rh", "Rh", "Rh", "Rh", "Rh", "Rh", "Sb", "Sb", "Rh", "Rh", "Ga", "Rh", "Rh", "Rh", "Sb", "Sb", "Sb", "Sb", "Rh", "Ga", "Ga", "Ga", "Rh", "Ga", "Ga", "Ga", "Sb", "Sb", "Sb", "Sb", "Sb", "Ga", "Ga", "Ga", "Ga", "Ga", "Sb", "Sb", "Sb", "Sb", "Sb", "Ga", "Ga", "Ga", "Ga", "Ga", "Sb", "Sb", "Sb", "Sb", "Sb", "Ga", "Ga", "Ga", "Ga", "Ga", "Sb", "Sb", "Sb", "Sb", "Sb", "Ga", "Ga", "Ga", "Ga", "Ga", "Sb", "Sb", "Sb", "Sb", "Sb", "Ga", "Ga", "Ga", "Ga", "Ga", "Sb", "Sb", "Sb", "Sb", "Sb", "Ga", "Ga", "Ga", "Ga", "Rh", "Rh", "Ga", "Rh", "Rh", "Sb", "Ga", "Sb", "Sb", "Rh", "Sb", "Rh", "Rh", "Sb", "Rh", "Rh", "Rh", "Rh", "Rh", "Rh", "Rh", "Rh", "Rh", "Rh", "Rh", "Rh", "Rh", "Rh", "Rh", "Rh", "Rh", "Rh", "Rh", "Rh", "Rh", "Rh", "Rh", "Rh", "Rh", "Rh", "Rh", "Rh", "Rh", "Rh", "Rh", "Rh", "Rh", "Rh", "Rh", "Rh", "Rh", "Rh", "Rh", "Rh", "Rh", "Rh", "Rh", "Rh", "Rh", "Rh", "Rh", "Rh", "Rh", "Rh", "Rh", "Rh", "Rh"], "cartesian_positions_angstrom": [[1.995, 6.439, -14.43], [-3.366, 5.751, -14.391], [-1.369, 11.444, -14.388], [-5.992, 5.386, -14.395], [-3.693, 8.428, -14.39], [-0.032, 0.792, -14.358], [-0.728, 6.011, -14.373], [-4.004, 11.133, -14.374], [-6.324, 8.049, -14.361], [-2.985, 3.114, -14.344], [1.646, 9.032, -14.323], [-1.063, 8.777, -14.329], [-0.301, 3.408, -14.243], [0.132, 10.365, -12.664], [0.214, 7.38, -12.616], [-5.101, 9.69, -12.644], [-2.324, 7.264, -12.468], [1.037, 4.966, -12.413], [-1.828, 4.604, -12.385], [-1.579, 1.859, -12.376], [-2.531, 10.029, -12.308], [-7.183, 6.507, -12.272], [-3.668, 12.578, -12.122], [-4.557, 5.536, -12.004], [2.484, 7.664, -11.769], [-4.726, 8.023, -10.886], [-0.225, 3.333, -10.923], [-3.678, 3.224, -10.719], [-0.221, 8.822, -10.662], [-6.349, 4.591, -10.191], [1.996, 5.709, -10.078], [2.214, 9.597, -9.988], [-2.259, 7.299, -9.933], [-1.676, 10.728, -9.923], [-4.238, 10.964, -9.692], [-6.683, 6.97, -9.687], [-1.956, 4.61, -9.539], [-8.277, 4.575, -8.601], [0.339, 4.283, -8.654], [-4.351, 8.629, -8.52], [-4.496, 4.36, -8.531], [0.061, 8.598, -8.216], [-0.017, 10.892, -6.838], [-4.338, 6.493, -6.872], [-4.334, 10.908, -6.952], [0.007, 2.329, -6.96], [0.02, 6.28, -6.922], [2.168, 6.504, -5.366], [-2.168, 2.168, -5.366], [-2.168, 6.504, -5.366], [-2.168, 10.84, -5.366], [-6.504, 6.504, -5.366], [2.168, 8.672, -3.833], [-2.168, 4.336, -3.833], [-2.168, 8.672, -3.833], [-6.504, 4.336, -3.833], [-6.504, 8.672, -3.833], [-4.336, 8.672, -2.3], [0.0, 0.0, -2.3], [0.0, 4.336, -2.3], [0.0, 8.672, -2.3], [-4.336, 4.336, -2.3], [-4.336, 10.84, -0.766], [0.0, 2.168, -0.766], [0.0, 6.504, -0.766], [0.0, 10.84, -0.766], [-4.336, 6.504, -0.766], [-2.168, 6.504, 0.766], [-2.168, 10.84, 0.766], [-6.504, 6.504, 0.766], [2.168, 6.504, 0.766], [-2.168, 2.168, 0.766], [-2.168, 8.672, 2.3], [-6.504, 4.336, 2.3], [-6.504, 8.672, 2.3], [2.168, 8.672, 2.3], [-2.168, 4.336, 2.3], [0.0, 4.336, 3.833], [0.0, 8.672, 3.833], [-4.336, 4.336, 3.833], [-4.336, 8.672, 3.833], [0.0, 0.0, 3.833], [0.0, 6.504, 5.366], [0.0, 10.84, 5.366], [-4.336, 6.504, 5.366], [-4.336, 10.84, 5.366], [0.0, 2.168, 5.366], [-6.523, 6.523, 6.921], [2.186, 6.547, 6.958], [-2.176, 2.154, 6.915], [-2.195, 6.198, 6.832], [-2.148, 10.909, 6.894], [-2.284, 8.509, 8.169], [-6.256, 4.417, 8.502], [2.175, 4.357, 8.543], [2.24, 8.725, 8.546], [-2.397, 4.189, 8.671], [-0.1, 5.197, 9.606], [-0.165, 8.117, 9.884], [-8.424, 4.234, 10.008], [-4.244, 7.516, 9.997], [-3.77, 1.956, 10.027], [-4.331, 5.006, 10.24], [-2.323, 9.995, 10.396], [-6.181, 8.45, 11.251], [-0.086, 6.387, 11.736], [2.594, 6.594, 11.992], [-5.867, 6.029, 12.02], [-2.705, 6.102, 12.011], [1.981, 9.786, 12.026], [-3.52, 11.467, 11.99], [-5.117, 3.164, 11.991], [0.292, 1.13, 12.111], [-3.4, 8.682, 12.156], [0.04, 3.734, 12.131], [-0.676, 9.075, 12.138], [-6.751, 4.304, 13.979], [0.974, 7.945, 13.926], [-4.084, 4.669, 13.959], [1.279, 5.288, 13.994], [-1.408, 4.967, 14.021], [-7.078, 6.972, 14.035], [3.608, 8.294, 14.045], [-2.12, 10.293, 14.061], [-1.727, 7.655, 14.046], [-3.782, 1.991, 14.057], [-4.462, 7.275, 14.065], [-4.743, 9.941, 14.066], [-1.129, 2.306, 14.109], [-3.234, 8.778, 15.946], [-3.593, 11.458, 15.919], [-0.238, 6.469, 15.884], [-0.572, 9.142, 15.921], [-5.29, 3.152, 15.915], [-5.584, 5.776, 15.918], [-5.939, 8.475, 15.902], [2.416, 6.821, 15.899], [2.072, 9.435, 15.925], [-2.609, 3.484, 15.895], [-2.941, 6.142, 15.926], [0.433, 1.141, 15.922], [0.081, 3.812, 15.96], [-2.086, 10.298, 17.818], [-6.767, 4.282, 17.831], [0.913, 7.956, 17.811], [-3.761, 1.959, 17.813], [-4.112, 4.638, 17.831], [-4.434, 7.318, 17.831], [-4.758, 9.972, 17.81], [3.575, 8.306, 17.81], [-1.108, 2.309, 17.816], [-1.429, 4.994, 17.809], [-1.748, 7.646, 17.823], [-7.087, 6.95, 17.827], [1.259, 5.277, 17.829], [-5.261, 3.119, 19.742], [-5.616, 5.823, 19.744], [2.077, 9.473, 19.734], [-2.594, 3.458, 19.704], [-2.908, 6.136, 19.736], [-3.265, 8.814, 19.734], [-3.589, 11.446, 19.68], [0.417, 1.111, 19.701], [0.063, 3.806, 19.708], [-0.255, 6.502, 19.696], [-0.607, 9.142, 19.737], [-5.916, 8.467, 19.769], [2.42, 6.778, 19.74]]}, "structure_relaxed_in_r2scan": {"lattice_angstrom": [[4.336, 8.672, 0.0], [-8.672, 4.336, 0.0], [-6.092, -1.786, 35.975]], "species": ["Rh", "Rh", "Rh", "Rh", "Rh", "Rh", "Rh", "Rh", "Rh", "Rh", "Rh", "Rh", "Rh", "Ga", "Ga", "Ga", "Rh", "Rh", "Rh", "Rh", "Rh", "Rh", "Sb", "Sb", "Rh", "Rh", "Ga", "Rh", "Rh", "Rh", "Sb", "Sb", "Sb", "Sb", "Rh", "Ga", "Ga", "Ga", "Rh", "Ga", "Ga", "Ga", "Sb", "Sb", "Sb", "Sb", "Sb", "Ga", "Ga", "Ga", "Ga", "Ga", "Sb", "Sb", "Sb", "Sb", "Sb", "Ga", "Ga", "Ga", "Ga", "Ga", "Sb", "Sb", "Sb", "Sb", "Sb", "Ga", "Ga", "Ga", "Ga", "Ga", "Sb", "Sb", "Sb", "Sb", "Sb", "Ga", "Ga", "Ga", "Ga", "Ga", "Sb", "Sb", "Sb", "Sb", "Sb", "Ga", "Ga", "Ga", "Ga", "Ga", "Sb", "Sb", "Sb", "Sb", "Sb", "Ga", "Ga", "Ga", "Ga", "Rh", "Rh", "Ga", "Rh", "Rh", "Sb", "Ga", "Sb", "Sb", "Rh", "Sb", "Rh", "Rh", "Sb", "Rh", "Rh", "Rh", "Rh", "Rh", "Rh", "Rh", "Rh", "Rh", "Rh", "Rh", "Rh", "Rh", "Rh", "Rh", "Rh", "Rh", "Rh", "Rh", "Rh", "Rh", "Rh", "Rh", "Rh", "Rh", "Rh", "Rh", "Rh", "Rh", "Rh", "Rh", "Rh", "Rh", "Rh", "Rh", "Rh", "Rh", "Rh", "Rh", "Rh", "Rh", "Rh", "Rh", "Rh", "Rh", "Rh", "Rh", "Rh", "Rh", "Rh", "Rh", "Rh", "Rh"], "cartesian_positions_angstrom": [[2.003, 6.457, -14.436], [-3.36, 5.758, -14.419], [-1.36, 11.455, -14.392], [-5.976, 5.38, -14.391], [-3.69, 8.433, -14.408], [-0.002, 0.792, -14.357], [-0.717, 6.021, -14.39], [-4.016, 11.123, -14.381], [-6.317, 8.044, -14.377], [-2.985, 3.116, -14.351], [1.643, 9.042, -14.319], [-1.073, 8.772, -14.341], [-0.304, 3.409, -14.253], [0.12, 10.37, -12.687], [0.2, 7.399, -12.605], [-5.116, 9.63, -12.675], [-2.367, 7.249, -12.451], [1.008, 4.975, -12.462], [-1.81, 4.612, -12.391], [-1.547, 1.871, -12.374], [-2.544, 10.024, -12.329], [-7.234, 6.518, -12.295], [-3.638, 12.557, -12.15], [-4.534, 5.527, -12.068], [2.5, 7.644, -11.793], [-4.777, 7.995, -10.849], [-0.24, 3.394, -10.918], [-3.65, 3.213, -10.75], [-0.268, 8.846, -10.654], [-6.274, 4.658, -10.218], [2.005, 5.658, -10.12], [2.211, 9.565, -10.016], [-2.268, 7.317, -9.913], [-1.683, 10.79, -9.997], [-4.239, 10.952, -9.708], [-6.764, 6.984, -9.692], [-1.979, 4.598, -9.477], [-8.22, 4.552, -8.599], [0.325, 4.301, -8.612], [-4.346, 8.623, -8.48], [-4.483, 4.339, -8.524], [0.068, 8.607, -8.218], [-0.008, 10.894, -6.837], [-4.338, 6.479, -6.87], [-4.336, 10.9, -6.959], [0.003, 2.302, -6.969], [0.011, 6.302, -6.906], [2.168, 6.504, -5.366], [-2.168, 2.168, -5.366], [-2.168, 6.504, -5.366], [-2.168, 10.84, -5.366], [-6.504, 6.504, -5.366], [2.168, 8.672, -3.833], [-2.168, 4.336, -3.833], [-2.168, 8.672, -3.833], [-6.504, 4.336, -3.833], [-6.504, 8.672, -3.833], [-4.336, 8.672, -2.3], [0.0, 0.0, -2.3], [0.0, 4.336, -2.3], [0.0, 8.672, -2.3], [-4.336, 4.336, -2.3], [-4.336, 10.84, -0.766], [0.0, 2.168, -0.766], [0.0, 6.504, -0.766], [0.0, 10.84, -0.766], [-4.336, 6.504, -0.766], [-2.168, 6.504, 0.766], [-2.168, 10.84, 0.766], [-6.504, 6.504, 0.766], [2.168, 6.504, 0.766], [-2.168, 2.168, 0.766], [-2.168, 8.672, 2.3], [-6.504, 4.336, 2.3], [-6.504, 8.672, 2.3], [2.168, 8.672, 2.3], [-2.168, 4.336, 2.3], [0.0, 4.336, 3.833], [0.0, 8.672, 3.833], [-4.336, 4.336, 3.833], [-4.336, 8.672, 3.833], [0.0, 0.0, 3.833], [0.0, 6.504, 5.366], [0.0, 10.84, 5.366], [-4.336, 6.504, 5.366], [-4.336, 10.84, 5.366], [0.0, 2.168, 5.366], [-6.511, 6.524, 6.919], [2.193, 6.54, 6.964], [-2.167, 2.155, 6.907], [-2.199, 6.156, 6.84], [-2.146, 10.946, 6.892], [-2.252, 8.526, 8.142], [-6.226, 4.433, 8.508], [2.168, 4.349, 8.558], [2.258, 8.735, 8.537], [-2.376, 4.156, 8.69], [-0.097, 5.174, 9.624], [-0.135, 8.165, 9.846], [-8.413, 4.235, 9.99], [-4.229, 7.498, 10.02], [-3.684, 1.975, 10.038], [-4.309, 4.964, 10.282], [-2.422, 9.964, 10.375], [-6.194, 8.378, 11.266], [-0.094, 6.452, 11.7], [2.598, 6.523, 11.993], [-5.839, 5.981, 12.096], [-2.696, 6.143, 12.024], [1.975, 9.778, 12.081], [-3.537, 11.487, 11.978], [-5.148, 3.1, 12.004], [0.293, 1.143, 12.104], [-3.416, 8.71, 12.171], [0.019, 3.759, 12.164], [-0.717, 9.092, 12.083], [-6.775, 4.306, 13.991], [0.942, 7.958, 13.92], [-4.117, 4.68, 13.881], [1.272, 5.298, 14.004], [-1.423, 4.988, 14.021], [-7.102, 6.978, 14.049], [3.578, 8.29, 14.013], [-2.127, 10.294, 14.059], [-1.732, 7.666, 14.032], [-3.793, 2.0, 14.074], [-4.498, 7.286, 14.057], [-4.757, 9.944, 14.082], [-1.136, 2.335, 14.1], [-3.241, 8.775, 15.936], [-3.611, 11.454, 15.918], [-0.254, 6.481, 15.89], [-0.584, 9.151, 15.917], [-5.286, 3.173, 15.906], [-5.592, 5.793, 15.912], [-5.959, 8.481, 15.909], [2.408, 6.82, 15.905], [2.062, 9.437, 15.909], [-2.615, 3.487, 15.894], [-2.958, 6.138, 15.894], [0.41, 1.135, 15.913], [0.062, 3.824, 15.958], [-2.091, 10.311, 17.801], [-6.778, 4.292, 17.831], [0.907, 7.96, 17.817], [-3.77, 1.967, 17.812], [-4.123, 4.642, 17.823], [-4.44, 7.32, 17.82], [-4.772, 9.973, 17.817], [3.576, 8.308, 17.802], [-1.12, 2.307, 17.803], [-1.447, 4.997, 17.808], [-1.765, 7.642, 17.814], [-7.093, 6.953, 17.812], [1.247, 5.286, 17.819], [-5.268, 3.129, 19.735], [-5.626, 5.836, 19.751], [2.07, 9.476, 19.717], [-2.604, 3.466, 19.701], [-2.925, 6.142, 19.733], [-3.26, 8.812, 19.735], [-3.6, 11.443, 19.694], [0.407, 1.125, 19.702], [0.055, 3.81, 19.698], [-0.265, 6.501, 19.703], [-0.617, 9.147, 19.736], [-5.924, 8.471, 19.761], [2.4, 6.774, 19.737]]}}], "notes_on_the_results": {"notes": ["in all of its cells the two crystals have mixed, so the interface isn't abrupt: the barrier there is that of the mixed layer found, and not of the contact's own crystal and face, and the interface energy includes the heat of that reaction, as far as this thin cell and short search let it go", "the search could add or remove atoms at the chemical potentials given, as if from a reservoir, and the interface energy includes what that gained; had the two crystals been their only source, with pure elements left over, the same cells would give −0.34 J/m², or less if those elements reacted in turn", "the calculated gap is 0.2 to 0.4 eV narrower than the measured one"]}, "run_times": ["structure search with the learned potential PET-MAD, 4 runs (69 to 179 atoms): 571 to 1,179 s each on 16 vCPUs (AMD EPYC).", "r²SCAN relaxation in our DFT code, 2 runs (69 to 168 atoms): 151 to 253 s each on 16 vCPUs (AMD EPYC, Intel Xeon).", "r²SCAN single point in our DFT code (69 atoms): 544 s on 16 vCPUs (Intel Xeon).", "r²SCAN single point in our DFT code (168 atoms): 851 s on 60 vCPUs (AMD EPYC)."]}